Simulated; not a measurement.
{"formula": "Sr(SCN)2", "space_group": "C2/c", "property": "point defect", "of": {"defect": "Dy on Sr's site"}, "method": {"name": "r²SCAN supercell at one k-point, searched from several starting structures in PBEsol, corrected for its size, and set against HSE06's band edges, with the 4f electrons of Dy held in the core, as many as Dy³⁺ has", "program": "VASP 6.6.1, with our DFT code for the band edges and the permittivity, and pydefect 0.10.1 for the correction", "known_error": "This sort of defect wasn't checked systematically, but donors' levels deeper than 0.1 eV were 0.4 eV from measured ones on average, and anion vacancies' 0.6 eV; any level at which the 4f shell of Dy gains or loses an electron is missing, and so is any charge that needs one; formation energies were 0.5 eV off for Schottky and Frenkel pairs, nearly all in halides, and a like calculation of neutral oxygen vacancies was 0.8 eV off."}, "notes": ["Charges from +1 to −3 were calculated, in a supercell of 56 atoms whose images lie 10.5 Å apart. There, at one mean-value k-point, away from Γ, VASP relaxed 22 defect structures with PBEsol, and then, with r²SCAN, the best at each charge that the defect held. A relaxation stops, often at its first step in the second functional, once it is predicted to gain under 4 meV more in the first or 8 meV in the second, and that gain is counted. One that runs out of steps may have up to 50 meV left. The size correction (after Kumagai and Oba) uses a static permittivity of 5.4 to 6.9 by axis.", "This Dy has its usual valence at a charge of +1, so at −1 the last electrons may be trapped on the host's atoms beside it. Only the nearest neighbours are listed, so longer bonds may be left out.", "The remaining notes are on the crystal's structure and ground state.", "The gap in r²SCAN is typically 20 to 30% too narrow, by our tests."], "caution": "Some of these results are doubtful; see the notes after them.", "structure": {"cell": {"a": 10.012, "b": 6.613, "c": 8.127, "beta": 90.42}, "sites": [["Sr", "4e", 0, 0.095, 0.25], ["C", "8f", 0.1182, 0.3594, 0.8957], ["N", "8f", 0.0592, 0.2187, 0.9467], ["S", "8f", 0.2012, 0.4502, 0.3228]], "relaxed_in": "r²SCAN", "starting_structure": "a measured one from the Crystallography Open Database"}, "values": {"stable_charges": null, "transition_levels": null, "formation_energy_with_fermi_level_at_valence_band_top_eV": null, "formation_energy_with_fermi_level_in_mid_gap_eV": null}, "ground_state": {"method": "r²SCAN", "program": "our DFT code", "energy_above_hull_meV_per_atom": 144, "magnetic_order": "none"}, "notes_on_the_results": {"notes": ["The band edges are HSE06's, by our DFT code, 5.0 eV apart. Aligned by the mean electrostatic potential, HSE06's valence-band top lies 0.41 eV below r²SCAN's, and its conduction-band bottom 0.35 eV above r²SCAN's, whose gap is 4.25 eV with the supercell's settings. Unless it is said below, a deep level stays put while those edges move, so its depth changes by that edge's shift.", "The defect's levels aren't settled, since at a charge of −2 the whole cell rearranged. Started from the same rearrangement, the perfect supercell gains nothing that matters in PBEsol, so the rearrangement is the defect's own, and reaches too far for this cell.", "The study goes on without counting those runs of the defect, so none of the numbers below is settled. That leaves no calculated state at a charge of −2, though one there may be stable. It may lie far lower, so any formation energy below may be far too high, and any charge beyond those that were calculated is a guess. As the Fermi level rises through the gap, the defect's charge goes from +1 to −1. (+1/−1) lies 3.24 eV above the valence-band top and 1.77 eV below the conduction-band bottom. It takes more than one electron at once (negative U), and there the charge 0 lies 0.54 eV higher. A missing state could only deepen the donor level.", "At a charge of +1, it has 4 N at 2.43 Å and 4 S at 2.96 to 3.05 Å, where Sr had 4 N at 2.68 Å and 4 S at 3.15 to 3.20 Å. At a charge of −1, it has 4 N at 2.29 to 2.49 Å and 4 S at 3.05 Å, where Sr had 4 N at 2.68 Å and 4 S at 3.15 to 3.20 Å, and 2 C atoms have moved 0.9 to 1.0 Å towards the defect's site.", "Formation energy, not settled: 1.54 eV with the Fermi level in mid-gap (−0.97 eV at the valence-band top and 0.50 eV at the conduction-band bottom), with chemical potentials, counted from the elements at 0 K, of −6.16 eV for Dy and −4.93 eV for Sr, in equilibrium with elemental S, solid SrS from the Materials Project and solid SrDy₂S₄ from the Materials Project. By these energies the crystal can't form from N₂ at 1000 K and 1 bar (−1.03 eV for N), so, of the growths that its competing phases allow, the one that needs the least of that gas is taken, whether or not it is the best. Where the energy is below zero, the defect would form until it had moved the Fermi level. These energies put the crystal 140 meV per atom above its competing phases of other formulas, so it is taken as level with them, which narrows the chemical potentials' range or fixes them.", "At a charge of −3 at least one starting structure didn't settle, or rearranged the whole cell, and is left out. The 4f electrons of Dy are held in the core, so any band edge, level or trapping that they would bring is left out.", "These further numbers aren't settled. A state at a charge of −2 isn't counted, since the whole cell rearranged. If it is counted, then by r²SCAN's own states, at +1, 0, −1, −2 and −3, the uncounted state at a charge of −2 misses being stable by 0.18 eV."]}, "run_times": {"this_property": ["Our DFT code, r²SCAN single point (14 atoms, 45 k-points): 9 s on 4 vCPUs (AMD EPYC).", "Our DFT code, HSE06 single point with band energies (14 atoms, 24 k-points, bands at 8 k-points): 95 s on 16 vCPUs (AMD EPYC).", "Our DFT code, r²SCAN single point with band energies (14 atoms, 75 k-points, bands at 4 k-points): 10 s on 4 vCPUs (AMD EPYC).", "Our DFT code, r²SCAN DFPT Γ-point phonons, permittivity and Born charges with their ground state (14 atoms, 45 k-points, further k-points of its own for the field's response): 19 s on 16 vCPUs (AMD EPYC).", "pydefect, finite-size charge corrections, 24 runs: 2 to 3 s each on 4 vCPUs, summing to 59 s.", "Its runs, timed or not, include those on the perfect crystal, and any on an element, but not those behind its hull of competing phases."]}}